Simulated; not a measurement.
{"formula": "PbMnInCl5", "space_group": "C2/c", "property": "magnetocrystalline anisotropy and orbital moments", "method": {"name": "r²SCAN with spin–orbit coupling, in the projected form, by second variation", "program": "dft", "known_error": "On insulators with first-row d³ or high-spin d⁵ ions in our tests, it missed the measured anisotropy by up to 0.35 meV per magnetic atom. On eight of those in the DFT code, second variation missed by up to 0.13 meV, which was half of that crystal's measured value, and gave the wrong sign for one with a tiny anisotropy. r²SCAN has no unique form for spins that can tilt. On 60 random magnets with small cells, in the DFT code but with older PAW data and coarser k-meshes, the spin–orbit part in its multicollinear form, which we trust less, differed from the projected form's by a median of 21%, and had the other sign for 6. In the projected form, second variation came within 10% of self-consistent runs for 56 of the 58 of those that had both."}, "notes": ["These values belong to the calculated collinear order, which may well not be the real one, and another order would have others.", "With so heavy an element, second variation can be a third off a self-consistent result.", "The anisotropy is for 0 K, and includes the dipolar energy. We haven't tested the orbital moments against measurements.", "An element's sites are numbered as they come in the structure.", "The remaining notes are on the crystal's structure and ground state.", "In our tests on five chlorides and bromides, the gap in r²SCAN with a U was up to 1.5 eV too narrow.", "With spin–orbit coupling a gap in r²SCAN+U+rVV10 is usually too narrow, so it needn't be nearer the real one than the gap without.", "r²SCAN+U+rVV10 can choose the wrong magnetic order, or give one to a crystal that really has none."], "values": {"anisotropy_constant_MJ_per_m3": 0.037, "anisotropy_energy_meV_per_magnetic_atom": 0.057, "easy_axis": "[1 0 0.08]", "hard_axis": "[103]", "direction_is_clear_of_the_known_error": false, "orbital_moments_μB": {"spins along [1 0 0.08]": {"Mn": 0.005}, "spins along b": {"Mn": 0.005}}}, "structure": {"cell": {"a": 8.903, "b": 12.341, "c": 9.708, "beta": 112.6}, "sites": [["Pb", "4a", 0, 0, 0], ["Mn", "4e", 0, 0.3194, 0.25], ["In", "4e", 0, 0.6516, 0.25], ["Cl", "4e", 0, 0.8867, 0.25], ["Cl", "8f", 0.1337, 0.2085, 0.1324], ["Cl", "8f", 0.1743, 0.4242, 0.4549]], "relaxed_in": "r²SCAN+U+rVV10 (U = 1.7 eV on Mn)", "starting_structure": "a calculated one from the Alexandria database"}, "ground_state": {"method": "r²SCAN+U+rVV10", "program": "dft", "energy_above_hull_meV_per_atom": 95, "magnetic_order": "antiferromagnetic"}, "notes_on_the_results": {"notes": ["In the calculated order, spins are opposed in all of the Mn–Mn pairs at 5.45 Å and in all at 6.59 Å. The real crystal's pattern can be another.", "Spin–orbit coupling is added to the collinear state by second variation. In r²SCAN the spin moments within atomic spheres are Mn ±4.30, Cl2 ±0.04, Cl3 ±0.04 μB. This calculation leaves out the U, so its moments and gap differ from the ground state's. Without spin–orbit coupling, and on a rough k-mesh, the gap is about 3.5 eV.", "The easiest direction comes out as [1 0 0.08]. Spins along b cost 0.057 meV per magnetic atom more, and along [103], the hardest, 0.095. The barrier between the first two is K = 0.0370 MJ/m³, to within about 0.0072 from the k-points and their smearing. In our tests on insulators semilocal functionals have missed by as much as this K, so which direction is easiest is in some doubt.", "In meV per magnetic atom, the energy along b less that along [1 0 0.08] is made of +0.060 from spin–orbit coupling in second variation and −0.003 from the dipolar fields between the atoms (without a sample's shape). Half the change in each element's spin–orbit energy is Pb +0.021, Mn +0.034, In +0.003, Cl +0.003. That splits what two elements cause together equally between them, and would add up to the first part if second order were exact.", "Orbital moments are means over a site's atoms, projected on orthogonalised (Löwdin) atomic orbitals, in second variation, and positive where parallel to the atom's spin.", "The dipolar part is summed over the spin density of the run without spin–orbit coupling. It leaves out each atom's field on itself, taking an atom to be all the points that lie nearest to it. With touching spheres as the atoms, it would be −0.002 meV per magnetic atom, in place of −0.003.", "In its projected form, r²SCAN sees the spin density only along the direction that is being tested, so a tilt of the spins away from that direction has no exchange field.", "The finest k-mesh has 216 points, with a smearing of 0.05 eV. The directions are compared by their free energies at that smearing. The PAW data and the cutoff, of 528 eV, are the defaults of the DFT code."]}, "run_times": {"this_property": ["r²SCAN single point (16 atoms, 3×3×3 k-mesh, spin-polarised): 59 s on 4 vCPUs (Intel Xeon).", "NumPy and SciPy, dipolar sum over the spin density: 26 s on 4 vCPUs (Intel Xeon).", "r²SCAN single point with force-theorem magnetic anisotropy, continued from the converged state (16 atoms, 3×3×3 k-mesh, 6×6×6 k-mesh for the non-self-consistent bands, spin-polarised): 5.7 min on 4 vCPUs (Intel Xeon).", "Together these used 28 vCPU-minutes."]}}